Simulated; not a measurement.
{"formula": "Rb2LiInP2", "space_group": "Ibam", "property": "refractive index and optical absorption", "method": {"name": "r²SCAN+rVV10 by independent particles, moved to HSE06's gap, without excitons, local fields, phonons or spin–orbit coupling", "program": "dft", "known_error": "In our tests on 54 crystals with direct gaps over 1.2 eV, it missed the refractive index measured below the gap by 3% on average, while Abbe numbers were about a quarter too high, and absorption near the edge was often only half the measured."}, "notes": ["The onsets share the error of HSE06's gap. In our tests on 150 semiconductors to which it gave 1 to 4 eV, HSE06 missed the measured gap by 0.3 eV on average, and was up to about 1 eV too narrow in ionic ones.", "The remaining notes are on the crystal's structure and ground state.", "The gap in r²SCAN+rVV10 is typically 20 to 30% too narrow, by our tests."], "caution": "Some of these results are doubtful; see the notes after them.", "structure": {"cell": {"a": 6.359, "b": 15.534, "c": 6.466}, "sites": [["Rb", "8j", 0.2317, 0.176, 0], ["Li", "4a", 0, 0, 0.25], ["In", "4b", 0.5, 0, 0.25], ["P", "8j", 0.237, 0.409, 0]], "relaxed_in": "r²SCAN+rVV10", "starting_structure": "a calculated one, made by putting other elements into a structure from the Materials Project or the Crystallography Open Database and relaxing it with the learned potential PET-OMat"}, "values": {"refractive_index_at_long_wavelengths": 2.55, "electronic_permittivity": 6.52, "refractive_index_at_589_nm": 2.94, "refractive_index_at_589_nm_by_polarisation": {"along a": 2.96, "along b": 2.8, "along c": 3.06}, "birefringence_at_long_wavelengths": 0.15, "birefringence_at_589_nm": 0.263, "abbe_number": null, "onset_of_direct_absorption_at_1_per_μm_eV": 2.16, "onset_above_band_gap_eV": 0.22, "onset_of_direct_absorption_at_10_per_μm_eV": 2.66, "direct_absorption_at_589_nm_per_μm": 0.67, "efficiency_of_an_ideal_solar_cell_0.5_μm_thick_by_direct_absorption_percent": 17.9}, "ground_state": {"method": "r²SCAN+rVV10", "program": "dft", "energy_above_hull_meV_per_atom": 0, "magnetic_order": "none"}, "notes_on_the_results": {"notes": ["Every transition is moved up by 0.31 eV, which makes the least direct gap 2.02 eV, as in HSE06. The band gap in HSE06 is 1.94 eV, and without phonons nothing is absorbed between the two.", "The transition across r²SCAN+rVV10's least direct gap, at Γ, is allowed: its Kane energy 2|p|²/m is 2.17 eV, as a mean over polarisations (6.5 along a, 0.00 along b and 0.00 along c). Another strong transition lies only 0.14 eV higher, and isn't counted.", "Some polarisation reaches 1 per μm at 2.05 eV, and at 2.43 eV all of them do, a spread of 0.38 eV. By axis, it is first reached at 2.05 eV along a, 2.43 eV along b and 2.18 eV along c.", "Up to 9 eV, the mean ε₂, smoothed by 0.1 eV, has a peak of 11 at 4.8 eV.", "Light of 589 nm lies above the direct gap, so the index there is the real part of a complex one, which we haven't tested and which can change fast with the wavelength. The mean index rises by 0.3996 from 656 to 486 nm, for an Abbe number of 4.9, which doesn't count, since the crystal absorbs at or near those wavelengths.", "Sunlight (AM1.5G) offers 15.9 mA/cm² above the band gap of 1.94 eV, of which a film 500 nm thick on a mirror, with no reflection at its front, absorbs 11.9 by direct transitions. With only the radiative loss of a perfect absorber with that gap, a film's efficiency would be 17.9%."]}, "run_times": {"this_property": ["HSE06 single point with band energies (12 atoms, 32 k-points, bands at 6 k-points): 18 s on 16 vCPUs (AMD EPYC).", "r²SCAN+rVV10 single point with independent-particle optics (12 atoms, 72 k-points, 36-point k-mesh for the optics, 102 bands, k·p interpolation between the k-points): 43 s on 4 vCPUs (AMD EPYC).", "r²SCAN+rVV10 single point with independent-particle optics (12 atoms, 72 k-points, 1 k-point for the optics, 22 empty bands): 24 s on 4 vCPUs (AMD EPYC).", "Together these used 9.3 vCPU-minutes."]}}